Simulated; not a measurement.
{"formula": "NH4Li2Be2F7", "space_group": "Pnma", "property": "lattice thermal conductivity", "of": {"temperature_K": 300}, "method": {"name": "harmonic phonons by finite displacements in r²SCAN", "program": "Our DFT code for the forces and phonopy 4.13 for the interpolation, with our own scripts for the force constants and sums", "known_error": "In our tests of r²SCAN, 11 of 136 crystals with a measured structure had an imaginary mode, and in 7 crystals whose lowest mode was at 20i to 73i cm⁻¹, VASP's lay within 9 cm⁻¹ of it."}, "notes": ["Wavevectors q are in the reciprocal axes of the conventional cell.", "The remaining notes are on the crystal's structure and ground state.", "The gap in r²SCAN is typically 20 to 30% too narrow, by our tests."], "structure": {"cell": {"a": 10.065, "b": 11.957, "c": 4.85}, "sites": [["Li", "8d", 0.1561, -0.0004, 0.1857], ["Be", "8d", 0.093, 0.1328, 0.6829], ["N", "4c", 0.3522, 0.25, 0.2377], ["H", "4c", 0.2506, 0.25, 0.2533], ["H", "4c", 0.3939, 0.25, 0.4303], ["H", "8d", 0.1165, 0.6814, 0.6302], ["F", "4c", 0.1487, 0.25, 0.7839], ["F", "8d", 0.0544, 0.6247, 0.2395], ["F", "8d", 0.1092, 0.1263, 0.3692], ["F", "8d", 0.1754, 0.0382, 0.8194]], "relaxed_in": "r²SCAN", "starting_structure": "a measured one from the Crystallography Open Database"}, "values": {"conductivity_W_per_m_K": null}, "ground_state": {"method": "r²SCAN", "program": "our DFT code", "energy_above_hull_meV_per_atom": 0, "magnetic_order": "none"}, "notes_on_the_results": {"notes": ["No conductivity was calculated, since the Boltzmann equation needs every phonon to be real.", "There are imaginary modes at 8 of the 8 wavevectors that were calculated. The lowest calculated mode is 255i cm⁻¹ at q = (0, 1/2, 1/2). It has 92% of its kinetic energy on H. H moves furthest. So the crystal would distort at 0 K, unless zero-point motion prevents it. Heat can make such a structure stable, which harmonic phonons can't show."]}, "run_times": {"this_property": ["Our DFT code, r²SCAN single point, 229 runs: from 10 s (64 atoms, 32 k-points) to 75 s (128 atoms, 16 k-points) on 16 vCPUs, summing to 1.7 h.", "Our DFT code, r²SCAN DFPT permittivity and Born charges with their ground state (64 atoms, 16 k-points, further k-points of its own for the field's response): 28 s on 16 vCPUs (AMD EPYC).", "phonopy, phonon spectrum and thermal properties from given force constants (64 atoms): 22 s on 4 vCPUs (AMD EPYC).", "phonopy, phonon density of states from given force constants (64 atoms): 5 s on 4 vCPUs (AMD EPYC).", "Together these used 27 vCPU-hours."]}}